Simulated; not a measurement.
{"formula": "BaPdGe3", "space_group": "I4mm", "property": "surface energy and work function", "of": {"face": "(1 0 0)", "termination": "BaPdGe3, with BaPdGe3 at 2.29 Å beneath it as cut"}, "method": {"name": "r²SCAN on a slab", "program": "dft", "known_error": "In our r²SCAN tests, work functions were 0.2 eV too low on average and up to 0.7 (37 faces of 16 crystals), and five elements' mean surface energies within 21% of measurement; compounds' are untested."}, "notes": ["The surface stress is rough: in our test on one face of a metal, it went from 0.8 to 1.9 N/m with the mesh and the thickness.", "The cut breaks 16.8 Ba–Ge (3.41 to 3.49 Å), 8.4 Ba–Pd (3.58 Å), 4.2 Ge–Ge (2.73 Å) and 4.2 Pd–Ge (2.54 Å) bonds per nm², for the two new faces together.", "The slab is bare and stoichiometric. A learned potential (PET-OMat) chose its cut and starting positions, from which r²SCAN relaxed it. A reconstruction may have been missed, and no other thickness was tried."], "values": {"surface_energy_J_per_m2": 0.74, "work_function_eV": 3.56, "tensile_surface_stress_averaged_over_directions_N_per_m": 1.3, "outer_atoms_move_out_from_slab_middle_A": {"Ba": 0.09, "Pd": -0.24, "Ge": {"least": -0.14, "greatest": 0.1}}}, "structure": {"cell": {"a": 4.574, "c": 10.424}, "sites": [["Ba", "2a", 0, 0, 0], ["Pd", "2a", 0, 0, 0.3529], ["Ge", "2a", 0, 0, 0.6038], ["Ge", "4b", 0, 0.5, 0.2465]], "relaxed_in": "r²SCAN", "starting_structure": "a calculated one from the Materials Project", "slab": {"atoms": 30, "thickness_A": 13.7, "surface_cell": {"a": 4.57, "b": 10.42, "gamma": 90.0}}}, "ground_state": {"method": "r²SCAN", "program": "dft", "energy_above_hull_meV_per_atom": 0, "magnetic_order": "none"}, "run_times": {"this_property": ["The learned potential PET-OMat, first guess at the structure, which DFT may not use (5 atoms): 6 s on 4 vCPUs (Intel Xeon).", "The learned potential PET-OMat, screening and relaxations of candidate slabs, 3 runs (at most 112 atoms): from 29 s (1 face) to 2.3 min (12 faces) on 16 vCPUs (AMD EPYC), summing to 3.4 min.", "r²SCAN relaxation in a fixed cell, 5 runs (cell with vacuum): from 18 s (15 atoms, 64 k-points, 4 steps) to 1.8 min (40 atoms, 30 k-points, 4 steps) on 16 vCPUs (AMD EPYC), summing to 4.8 min.", "r²SCAN single point, 7 runs: from 29 s (10 atoms, 1,053 k-points) to 2.8 min (40 atoms, 63 k-points, cell with vacuum) on 16 vCPUs, summing to 9.2 min.", "r²SCAN single point, 3 runs: from 68 s (15 atoms, 144 k-points, cell with vacuum) to 1.7 min (5 atoms, 1,872 k-points) on 4 vCPUs (AMD EPYC), summing to 4.0 min.", "Together these used 4.9 vCPU-hours.", "These runs were for 5 cuts of its faces together."]}}